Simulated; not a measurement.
{"formula": "Ti3W2O12", "space_group": "Pbcn", "property": "electric field gradients and quadrupole couplings", "method": {"name": "r²SCAN", "program": "dft", "known_error": "In our tests on 74 crystals, 83 quadrupole couplings of various elements lay typically 10% from the measured ones, and within 25% four times in five, though small ones can be far off."}, "notes": ["The gradients are for atoms at rest. Vzz is the tensor's principal value of largest size. A coupling is the size of eQVzz/h, for the isotope's tabulated quadrupole moment Q (Stone, IAEA, INDC(NDS)-0833, 2021). A site's number counts its element's sites in the structure's order.", "Spin–orbit coupling is left out, which can move the gradients at and beside W. In our tests it moved some heavy elements' by next to nothing, and Bi's in Bi₂Se₃ by over half.", "We haven't compared a gradient at W with measurement, so the known error doesn't cover it.", "The remaining notes are on the crystal's structure and ground state.", "The gap in r²SCAN is typically 20 to 30% too narrow, by our tests."], "caution": "Some of these results are doubtful; see the notes after them.", "structure": {"cell": {"a": 12.956, "b": 9.249, "c": 9.326}, "sites": [["Ti", "4c", 0, 0.025, 0.25], ["Ti", "8d", 0.1411, 0.3925, 0.6149], ["W", "8d", 0.1208, 0.2481, 0.9677], ["O", "8d", 0.0219, 0.3146, 0.5668], ["O", "8d", 0.0676, 0.1384, 0.1223], ["O", "8d", 0.0915, 0.0895, 0.8415], ["O", "8d", 0.1374, 0.4132, 0.0842], ["O", "8d", 0.1627, 0.3559, 0.8034], ["O", "8d", 0.2459, 0.3146, 0.5051]], "relaxed_in": "r²SCAN", "starting_structure": "a calculated one from the Materials Project"}, "values": {"sites": {"Ti1": {"Vzz_1e21_V_per_m2": 0.67, "asymmetry": 0.89, "Vzz_axis": "at 42° to its shortest bond (to O)", "isotope": "49Ti", "quadrupole_coupling_size_MHz": 3.99, "highest_NQR_line_MHz": 0.782}, "Ti2": {"Vzz_1e21_V_per_m2": -1.08, "asymmetry": 0.9, "Vzz_axis": "at 33° to its shortest bond (to O)", "isotope": "49Ti", "quadrupole_coupling_size_MHz": 6.42, "highest_NQR_line_MHz": 1.26}, "W": {"Vzz_1e21_V_per_m2": 5.06, "asymmetry": 0.33}, "O1": {"Vzz_1e21_V_per_m2": 3.1, "asymmetry": 0.2, "isotope": "17O", "quadrupole_coupling_size_MHz": 1.92, "highest_NQR_line_MHz": 0.572}, "O2": {"Vzz_1e21_V_per_m2": 2.65, "asymmetry": 0.11, "isotope": "17O", "quadrupole_coupling_size_MHz": 1.64, "highest_NQR_line_MHz": 0.491}, "O3": {"Vzz_1e21_V_per_m2": 2.59, "asymmetry": 0.44, "isotope": "17O", "quadrupole_coupling_size_MHz": 1.61, "highest_NQR_line_MHz": 0.465}, "O4": {"Vzz_1e21_V_per_m2": 2.39, "asymmetry": 0.39, "isotope": "17O", "quadrupole_coupling_size_MHz": 1.48, "highest_NQR_line_MHz": 0.431}, "O5": {"Vzz_1e21_V_per_m2": 2.23, "asymmetry": 0.41, "isotope": "17O", "quadrupole_coupling_size_MHz": 1.38, "highest_NQR_line_MHz": 0.401}, "O6": {"Vzz_1e21_V_per_m2": 2.15, "asymmetry": 0.2, "isotope": "17O", "quadrupole_coupling_size_MHz": 1.33, "highest_NQR_line_MHz": 0.396}}}, "ground_state": {"method": "r²SCAN", "program": "dft", "energy_above_hull_meV_per_atom": 106, "magnetic_order": "none"}, "notes_on_the_results": {"notes": ["Where the asymmetry is near 1, Vzz's sign and axis say little.", "The remaining notes are on the crystal's structure and ground state.", "The crystal's relaxation began in space group P2_1/c with 68 atoms in the primitive cell, and ended within 0.03 Å of the higher symmetry of space group Pbcn."]}, "run_times": {"this_property": ["r²SCAN single point with electric field gradients (68 atoms, 36 k-points): 23 s on 16 vCPUs (AMD EPYC)."]}}